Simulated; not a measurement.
{"formula": "LaScO3", "space_group": "Pnma", "property": "doping limits", "method": {"name": "r²SCAN supercells of the charged native defects, at one k-point, corrected for their size, and set against HSE06's band edges", "program": "VASP 6.6.1, with our DFT code for the band edges and the permittivity, and pydefect 0.10.1 for the correction", "known_error": "Where two crystals' limits differed by 0.75 eV or more, the one with the lower value had reached the higher measured carrier density in 26 of 26 p-type pairs, mostly against three oxides, and 36 of 47 n-type ones, and in wide gaps the limits can be too hopeful by 0.7 eV or more."}, "notes": ["The limits are from vacancies of La, Sc and O; interstitial La, Sc and O; the antisites O on La, O on Sc, La on O and Sc on O. Net charges are in brackets, with any spin. With its electrons paired, each is taken at its usual charges, or, if it has none, at growing charges of both signs, up to one that is too great for it, and beyond 4 only as far as its ions' full charges lead. Unpaired electrons are tried where one of those states has a level for them. A listed state needn't be the defect's stable one anywhere in the gap, and at a high charge may include carriers that the host traps beside it. The supercell has 80 atoms, and its images lie 11.4 Å apart. There, at one mean-value k-point, away from Γ, VASP relaxed 93 defect structures with PBEsol, and then, with r²SCAN, each defect's best at each charge that it held. A relaxation stops, often at its first step in the second functional, once it is predicted to gain under 4 meV more in the first or 8 meV in the second, and that gain is counted. One that runs out of steps may have up to 50 meV left. The size correction (after Kumagai and Oba) uses a static permittivity of 29 to 31 by axis.", "A limit is the Fermi level at which the first of these native defects costs nothing, and says nothing of whether a dopant dissolves or is shallow.", "The remaining notes are on the crystal's structure and ground state.", "The gap in r²SCAN is typically 20 to 30% too narrow, by our tests."], "caution": "Some of these results are doubtful; see the notes after them.", "values": {"host_band_gap_eV": 5.85, "p_type_limit_above_valence_band_eV": 0.78, "n_type_limit_below_conduction_band_eV": 0.33, "growth_for_these_limits": "the best for each doping", "are_only_lower_bounds": true}, "structure": {"cell": {"a": 5.796, "b": 8.097, "c": 5.678}, "sites": [["La", "4c", 0.0438, 0.25, 0.4891], ["Sc", "4a", 0, 0, 0], ["O", "4c", 0.4679, 0.25, 0.598], ["O", "8d", 0.2042, 0.5522, 0.7043]], "relaxed_in": "r²SCAN", "starting_structure": "a measured one from the Crystallography Open Database"}, "ground_state": {"method": "r²SCAN", "program": "our DFT code", "energy_above_hull_meV_per_atom": 0, "magnetic_order": "none"}, "notes_on_the_results": {"notes": ["Aligned by the mean electrostatic potential, HSE06's valence-band top lies 0.70 eV below r²SCAN's, and its conduction-band bottom 0.62 eV above r²SCAN's, whose gap is 4.53 eV with the supercell's settings. The chemical potentials are bounded by the crystal's competing phases, calculated in our DFT code with r²SCAN at 0 K, and by O₂ at 1000 K and 1 bar, with free energies from CODATA and the NIST-JANAF tables. Any lower form of its own formula is ignored.", "p-type limit: 0.78 eV, counted from the valence-band top into the gap. With the Fermi level there, the O vacancy (2+) costs nothing. This is in the growth that favours p-type doping most, with chemical potentials, counted from the elements at 0 K, of −7.87 eV for La, −7.99 eV for Sc and −1.10 eV for O, in equilibrium with O₂ gas at 1000 K and 1 bar and solid Sc₂O₃ from the Materials Project.", "In that growth, with the Fermi level at the valence-band top, the formation energies, in the order in which the donors would pin it, are −1.57 eV for the O vacancy (2+), −1.47 eV for Sc on O (5+), −0.15 eV for interstitial Sc (3+), 0.86 eV for La on O (5+), 1.58 eV for Sc on O (4+, spin 1/2), 2.63 eV for interstitial La (3+), 3.98 eV for La on O (4+, spin 1/2), 1.62 eV for the O vacancy (+, spin 1/2), 5.28 eV for Sc on O (3+), 4.12 eV for interstitial Sc (2+, spin 1/2), 7.75 eV for La on O (3+), 5.41 eV for O on Sc (2+, spin 1/2), 6.75 eV for interstitial La (2+, spin 1/2), 9.30 eV for Sc on O (2+, spin 1/2), 11.84 eV for La on O (2+, spin 1/2), 6.17 eV for O on Sc (+, spin 1), 7.28 eV for O on La (+), 13.82 eV for Sc on O (+, spin 1) and 16.30 eV for La on O (+). Around the O vacancy (2+), its 2 nearest Sc (at first 2.11 Å away) move about 0.2 Å outwards, and its 2 nearest La (at first 2.39 to 2.53 Å away) move about 0.15 Å outwards.", "n-type limit: 0.33 eV, counted from the conduction-band bottom into the gap. With the Fermi level there, the La vacancy (3−) costs nothing. This is in the growth that favours n-type doping most, with chemical potentials, counted from the elements at 0 K, of 0.00 eV for La, −0.12 eV for Sc and −6.35 eV for O, in equilibrium with elemental La and solid Sc₂O₃ from the Materials Project.", "In that growth, with the Fermi level at the conduction-band bottom, the formation energies, in the order in which the acceptors would pin it, are −1.00 eV for the La vacancy (3−), −0.16 eV for the Sc vacancy (3−), 0.43 eV for O on La (5−), 1.23 eV for O on Sc (5−), 0.81 eV for interstitial O (2−), 3.58 eV for O on La (4−, spin 1/2), 4.74 eV for O on Sc (4−, spin 1/2), 4.74 eV for Sc on O (3−), 5.30 eV for La on O (3−), 6.22 eV for O on La (3−), 4.34 eV for Sc on O (2−, spin 1/2), 4.44 eV for the La vacancy (2−, spin 1/2), 7.34 eV for O on Sc (3−), 5.42 eV for the Sc vacancy (2−, spin 1/2), 4.46 eV for interstitial O (−, spin 1/2), 4.89 eV for Sc on O (−), 10.76 eV for O on La (2−, spin 1/2), 11.50 eV for O on Sc (2−, spin 1/2), 6.52 eV for La on O (−), 14.17 eV for O on La (−) and 15.76 eV for O on Sc (−). Where a defect costs more at a greater charge, by these energies it never takes that charge with the Fermi level in the gap. Around the La vacancy (3−), its 8 nearest O (at first 2.39 to 2.89 Å away) move about 0.25 Å outwards.", "HSE06 often falls short in a gap this wide. DD-RSH-CAM, a hybrid whose exact exchange follows the crystal's screening in r²SCAN, puts the band edges 7.2 eV apart, by our DFT code and without spin–orbit coupling. In oxides that is often 0.5 eV or more too wide. With its edges in place of HSE06's, the same defects would give a p-type limit of 1.44 eV and an n-type limit of 1.05 eV. In our tests on four oxides and nitrides, published n-type limits lay within about 0.2 eV of DD-RSH-CAM's, and three p-type ones between the two hybrids'.", "Interstitial La (4+), O on La (3+), O on La (2+) and O on Sc (3+) are left out, since each doesn't hold that charge here, and takes electrons from the valence band or from distant atoms. La on O (2−) is left out, since it gave no energy, so a limit may in truth lie deeper in the gap. Whether a defect holds a charge was tested only in PBEsol or r²SCAN, so a state that is left out might be held with the Fermi level between r²SCAN's band edge and HSE06's. One of the runs for each of O on La (−), O on La (3−), O on La (5−), O on La (2−, spin 1/2) and O on La (4−, spin 1/2) gave no usable energy, so a cheaper form may have been missed. A hole or an electron in a wide orbital that is made of a band's own states is taken to move with that band's edge from r²SCAN to HSE06. The formation energies above include that change, which is 1.40 eV for O on La (+), 0.70 eV for the La vacancy (2−, spin 1/2) and 0.70 eV for the Sc vacancy (2−, spin 1/2)."]}, "run_times": {"this_property": ["Our DFT code, r²SCAN single point (20 atoms, 36 k-points): 10 s on 4 vCPUs (AMD EPYC).", "Our DFT code, HSE06 single point with band energies (20 atoms, 24 k-points, bands at 4 k-points): 71 s on 16 vCPUs (AMD EPYC).", "Our DFT code, r²SCAN single point with band energies (20 atoms, 90 k-points, bands at 4 k-points): 12 s on 4 vCPUs (AMD EPYC).", "Our DFT code, r²SCAN DFPT Γ-point phonons, permittivity and Born charges with their ground state (20 atoms, 36 k-points, further k-points of its own for the field's response): 31 s on 16 vCPUs (AMD EPYC).", "pydefect, finite-size charge corrections, 131 runs: 1 to 4 s each on 4 vCPUs, summing to 5.4 min.", "Our DFT code, r²SCAN DFPT permittivity and Born charges with their ground state (20 atoms, 36 k-points, further k-points of its own for the field's response): 14 s on 16 vCPUs (AMD EPYC).", "Our DFT code, RPA@r²SCAN dielectric matrix at one q-point with its ground state (20 atoms, 2 k-points, 1,112 empty bands, 150 eV screening cutoff): 23 s on 16 vCPUs (AMD EPYC).", "Our DFT code, DD-RSH-CAM single point (20 atoms, 24 k-points): 59 s on 16 vCPUs (AMD EPYC).", "Our DFT code, DD-RSH-CAM's screened stand-in single point with band energies (20 atoms, 24 k-points, bands at 4 k-points): 1.7 min on 16 vCPUs (AMD EPYC).", "Its runs, timed or not, include those on the perfect crystal, and any on an element, but not those behind its hull of competing phases."]}}